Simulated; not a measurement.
{"title": "A matched pair for the selective deposition of Ru: Ru(EtCp)(dmpd), with BuSH as the inhibitor, on Cu(111) and on SiOCH", "precursor": "Ru(EtCp)(dmpd) [(2,4-dimethylpentadienyl)(ethylcyclopentadienyl)ruthenium]", "inhibitor": "BuSH [butanethiol]", "co-reactant": "H₂ [hydrogen]", "series": ["Selective deposition: each precursor, after BuSH [butanethiol], on two surfaces. The first is bare Cu(111), and the second is methylated amorphous SiO₂ (a model of SiOCH), with 2.8 Si–CH₃ and 1.4 OH per nm²", "Selective deposition: Ru(EtCp)(dmpd) [(2,4-dimethylpentadienyl)(ethylcyclopentadienyl)ruthenium], after each inhibitor, on two surfaces. The first is bare Cu(111), and the second is methylated amorphous SiO₂ (a model of SiOCH), with 2.8 Si–CH₃ and 1.4 OH per nm²"], "method": "Plane-wave PAW DFT, on periodic slabs. Learned potentials quenched any glass and proposed the poses and paths, and r²SCAN+rVV10 refined the lowest, so it gives the structures, bond lengths and charges. The other functionals' energies are single points on those structures, with hybrids only where the slab has a gap. A lower pose or path may exist, and only a few sorts of first reaction were searched. On a layer those were up to three sorts at what is left of the surface, and one attack on the inhibitor.", "known_errors": "Such calculations failed our test of whether they predict a measured selectivity. A kinetic rule, which we fixed beforehand, turned their energies into a call of growth on one surface, on the other, or with no selectivity. It was right for 22 of 50 published cases (44%), where always saying “no selectivity” is right for 25. Of the 25 selective cases it got 6 and had 3 backwards, and it called 9 of the other 25 selective. Where all the functionals agreed it was right for 19 of 38. On 24 further cases it got 11, as does that same guess. This tests the slabs, the energies and that rule together, and says nothing of any one energy's accuracy. The simpler comparisons of rates that are given here weren't tested themselves, and neither they nor the methods' agreement should be read as a forecast of whether or where a film grows. Each surface is one small, ideal patch, which is taken to stay as it is. A rate is that of the most reactive site that was found, however scarce, so a face with few such sites can seem as reactive as one with many. Steps, grain boundaries, dirt, later reactions, the precursor's decomposition in the gas and the growth of nuclei are left out, so a ratio of first steps' rates isn't a film's selectivity. This method's transition states missed our check against measurements: r²SCAN+rVV10 put 18 of 19, mostly of small molecules on silicon and metals, lower against the gas than experiments do, and was off by 0.38 eV on average (76% of their mean size, or 3.7 decades in a rate at 250 °C), and rev-vdW-DF2 by 0.30 eV (59%). A second check judged r²SCAN+rVV10's mean errors by pass marks that we fixed beforehand. Its measurements are mostly of small molecules, and its desorptions mostly of weakly bound ones, near 200 K. The 55 free-energy barriers to desorption from metals were 22% off, mostly too high, which passes, but is no better than guessing one value for all (rev-vdW-DF2 was 30% off, mostly too low, and misses). Without Au and Ag r²SCAN+rVV10's error is 32%, which would miss. The 31 on bare oxides and graphite were 18% off, which passes (rev-vdW-DF2 was 29% off, and misses). The 20 prefactors of desorption were 1.5 decades off, mostly too high, which only just passes, but is no better than guessing one value for all. The 16 free-energy barriers to a first reaction on metals were 26% off, mostly too low, which misses (rev-vdW-DF2 was 26% off, mostly too low, and misses). The 14 free-energy barriers to a layer's decomposition on metals were 51% off, mostly too high, which misses, and is no better than guessing one value for all (rev-vdW-DF2 was 50% off, and misses). The worst was four times too high, in a perfect layer that left its fragments no free site, and 3 more layers gave no value. The 10 chances that a precursor reacts at a collision were 4.2 decades off, too high in 8, which misses, and is no better than guessing one value for all (rev-vdW-DF2 was 4.0 decades off, too high in 8, and misses). About half of those references are our estimates from the dose that saturates a face, whereas the calculation is for its best site. The 12 chances that H₂ or CH₄ reacts at a collision with a metal were 1.6 decades off, too high in 12, which passes (rev-vdW-DF2 was 1.0 decades off, too high in 10, and passes). The 43 full layers' densities were 27% off, which misses. On metals the outcome was right for 42 of 43 molecules that react on heating, and 18 of 27 that leave whole, which misses. Another 5 of its slowest cases hadn't ended. No rate was checked for a precursor of Mo, Ru or Hf, on a native oxide, or for any precursor on a layer. The SiOCH slab may not be in its lowest form. ", "definitions": "Energies are electronic ones, in eV, with no zero-point term. A binding energy, a top and a reaction energy count from the surface and the molecule apart, and are negative where they lie lower. A reaction's top is its highest saddle, or what stands in for one, and its products may lie higher still. Its barrier is that top above the whole molecule's bound state, as it's given. No barrier was searched between that state and the gas or a path's start, so the desorption barrier is taken as the binding's size. A reaction's values are those of the site where its path was followed, and its product may lie lower at another. A table of the fastest reaction's rates takes each method's own fastest at each temperature. But on a layer each reaction's way in from the gas was followed too, and gives the top where it's the harder step. A layer's loss counts from the intact layer, with any co-reactant apart. It's that of one of the better-held molecules, so a weaker one may go sooner, and the last ones later. A method that has no value for it is given r²SCAN+rVV10's in the fates. Those and the uptakes are a freshly dosed layer's, before any co-reactant. A star marks what is bound to the surface, and ·H a molecule or ligand that has taken up a hydrogen.", "rates": {"about": "Rates are by transition-state theory, from each named method's energies on r²SCAN+rVV10's structures, with a value for each temperature. The spread is the range of the methods' logarithms. rev-vdW-DF2 and optB88-vdW are close kin, so their agreement shows little. Gases are ideal, with their translation, rigid rotation, symmetry number and spin. Calculated vibrations are r²SCAN+rVV10's harmonic ones, of the whole molecule and of the surface's light atoms that it engages. A small imaginary one counts as real, and any under 50 cm⁻¹ is raised to that. Estimated vibrations come from a rule of ours, which turns a gas's rigid motions into soft vibrations and is fitted to calculated ones, so their prefactors are only typical ones. On 919 calculated states, most of them outside that fit, it misses the free energy's thermal part by 12% on average (about 13-fold in a rate at 280 °C), and by far more with bulky ligands, so it's shifted to match a like calculated state where there is one. For a bulky precursor that is bonded or reacting on an insulator's layer, that shift instead comes from fits of ours to how tightly its structure is held, made on about 4,000 calculated states. With each face left out in turn, they miss those states' thermal part by 5% on average (about threefold in a rate at 250 °C). They're less sure in the most crowded states, and at a top that is no saddle. On a conductor's layer the same fits are used, and are less sure, since they were made on insulators. They're corrected there by half of their mean miss on the clean face, for that precursor or else for others. Every site is taken to cover 0.2 nm², to match the calculated one, to ignore its neighbours and to trap each molecule that strikes it while it's empty. Desorption follows from that by detailed balance. “At once” marks a constant over kT/h, about 10¹³ s⁻¹, where this theory fails and no spread is given. A reaction's rate is how fast an unreacted site is converted for good, if that were its only reaction. A product can fall back until its by-product leaves, or until a further step uses it up, which is assumed to take a second. Only the time that a site spends unreacted is counted, so a rate can exceed that step's. A layer's group that leaves as a molecule counts as lost only once it's in the gas. An H atom that splits off an arriving molecule on a metal is assumed not to return. The rate includes the wait for a molecule, so it can't exceed the collisions, and methods that all reach that limit may still differ on the barrier. Tunnelling, other conformers and a weakly bound molecule's free gliding are left out, so the spread isn't the whole error. These are single steps on an ideal face, and not rates of growth.", "celsius": [150, 250, 350], "pressures_Pa": {"precursor": 10, "inhibitor": 100, "co-reactant": 100}}, "surfaces": {"Cu(111)": {"is": "bare Cu(111)", "work_function_eV": {"r²SCAN+rVV10": 4.93}}, "SiOCH": {"is": "methylated amorphous SiO₂ (a model of SiOCH), with 2.8 Si–CH₃ and 1.4 OH per nm²", "note": "This is one patch of 1.5 nm² of one glass, whose sites differ from each other and from other patches'. It has strained small rings, and hollows about 5 Å deep. Its methyls are all on top, where a real low-k film also has them inside, and often pores.", "slab's_band_edges_from_the_vacuum_eV": {"r²SCAN+rVV10": {"highest_filled": -7.73, "lowest_empty": -1.43}, "HSE06-D3(BJ)": {"highest_filled": -8.57, "lowest_empty": -1.24}}}}, "precursor_on_the_clean_surfaces": {"Cu(111)": {"cell": "0.88 nm², 64 atoms before the gas, 4×4 k-points and 510 eV", "doubts": ["Some of these results are doubtful; see the notes after them."], "whole_molecule": {"shortest_distances_Å": {"its H to the face's Cu": 2.24}, "bader_charge_of_the_bound_molecule_e": -0.02, "binding_energy_eV": {"r²SCAN+rVV10": -1.16, "rev-vdW-DF2": -0.9, "optB88-vdW": -1.16, "spread": "0.26 eV (22%)"}, "vibrations": "calculated", "desorption": {"log10_prefactor_per_second_at_250_C": 17.4, "log10_rate_constant_per_second": {"r²SCAN+rVV10": [4.2, 6.8, 8.4], "rev-vdW-DF2": [7.2, 9.2, 10.5], "optB88-vdW": [4.2, 6.7, 8.4], "spread": [3.0, 2.5, 2.1]}}}, "fastest_reaction_by_r²SCAN+rVV10_at_250_C": {"equation": "Ru(EtCp)(dmpd) → C₁₄H₁₉Ru* + H*, by C–H scission", "doubts": ["Some of these results are doubtful; see the notes after them."], "sort": "scission of one of its C–H bonds", "lengths_at_its_top_Å": {"C–H, parting": 1.62}, "bader_charge_of_the_gas's_atoms_at_its_end_e": -0.64, "reaction_energy_eV": {"r²SCAN+rVV10": -1.04, "rev-vdW-DF2": -0.49, "optB88-vdW": -0.63, "spread": "0.55 eV (53%)"}, "vibrations": "calculated", "log10_prefactor_per_second_at_250_C": 12.5, "notes_on_the_results": {"doubts": ["By r²SCAN+rVV10 at 250 °C its H could return within a second, so its rate holds only if that H is carried off.", "On its path the molecule comes near its periodic image, so the values include that contact."]}}, "other_reactions": [{"equation": "Ru(EtCp)(dmpd) → Ru(dmpd)* + EtCp*", "doubts": ["Some of these results are doubtful; see the notes after them."], "r²SCAN+rVV10": {"reaction_energy_eV": -0.92}, "notes_on_the_results": {"doubts": ["At 250 °C its product mostly falls back.", "One of its bonds parts where no saddle was located, so its saddle is that of another stage.", "On its path the molecule comes near its periodic image, so the values include that contact."]}}, {"equation": "Ru(EtCp)(dmpd) → Ru(EtCp)* + dmpd*", "doubts": ["Some of these results are doubtful; see the notes after them."], "r²SCAN+rVV10": {"reaction_energy_eV": -0.26}, "notes_on_the_results": {"doubts": ["At 250 °C its product mostly falls back.", "A stretch of its way has no located saddle, and a higher one may lie there.", "One of its bonds parts where no saddle was located, so its saddle is that of another stage.", "On its path the molecule comes near its periodic image, so the values include that contact.", "Its reaction energy is that of a lower form of the product, to which no way was calculated."]}}], "notes_on_the_results": {"doubts": ["The bound molecule comes within 2.6 Å of its periodic image, so its energy includes that contact."]}}}, "inhibitor_on_the_clean_surfaces": {"Cu(111)": {"cell": "0.88 nm², 64 atoms before the gas, 4×4 k-points and 510 eV", "whole_molecule": {"shortest_distances_Å": {"its S to the face's Cu": 2.34}, "bader_charge_of_the_bound_molecule_e": 0.05, "binding_energy_eV": {"r²SCAN+rVV10": -1.14, "rev-vdW-DF2": -0.9, "optB88-vdW": -1.0, "spread": "0.24 eV (21%)"}, "vibrations": "calculated", "desorption": {"log10_prefactor_per_second_at_250_C": 17.3, "log10_rate_constant_per_second": {"r²SCAN+rVV10": [4.6, 7.0, 8.7], "rev-vdW-DF2": [7.4, 9.3, 10.6], "optB88-vdW": [6.3, 8.4, 9.9], "spread": [2.8, 2.3, 1.9]}}}, "fastest_reaction_by_r²SCAN+rVV10_at_250_C": {"equation": "BuSH → SBu* + H*, by S–H scission", "doubts": ["Some of these results are doubtful; see the notes after them."], "sort": "scission of its S–H bond", "lengths_at_its_top_Å": {"S–H, parting": 1.67}, "bader_charge_of_the_gas's_atoms_at_its_end_e": -0.68, "reaction_energy_eV": {"r²SCAN+rVV10": -1.89, "rev-vdW-DF2": -1.42, "optB88-vdW": -1.44, "spread": "0.47 eV (25%)"}, "vibrations": "calculated", "log10_prefactor_per_second_at_250_C": 13.1, "notes_on_the_results": {"doubts": ["Its reaction energy is that of a lower form of the product, to which no way was calculated."]}}, "other_reactions": [{"equation": "BuSH → SH* + C₄H₉*", "doubts": ["Some of these results are doubtful; see the notes after them."], "r²SCAN+rVV10": {"reaction_energy_eV": -1.34}, "notes_on_the_results": {"doubts": ["At 250 °C its product mostly falls back.", "Its reaction energy is that of a lower form of the product, to which no way was calculated."]}}]}, "SiOCH": {"cell": "1.45 nm², 109 atoms before the gas, 1×1 k-points and 540 eV", "whole_molecule": {"shortest_distances_Å": {"its S to the face's H": 2.22, "its H to the face's O": 2.27}, "bader_charge_of_the_bound_molecule_e": 0.06, "binding_energy_eV": {"r²SCAN+rVV10": -0.76, "rev-vdW-DF2": -0.75, "optB88-vdW": -0.96, "HSE06-D3(BJ)": -0.87, "ωB97M-V": -0.77, "spread": "0.21 eV (28%)"}, "vibrations": "calculated", "desorption": {"log10_prefactor_per_second_at_250_C": 16.9, "log10_rate_constant_per_second": {"r²SCAN+rVV10": [9.3, 10.8, 11.7], "rev-vdW-DF2": [9.4, 10.8, 11.8], "optB88-vdW": [6.8, 8.8, 10.1], "HSE06-D3(BJ)": [7.9, 9.6, 10.8], "ωB97M-V": [9.1, 10.6, 11.6], "spread": [2.6, 2.0, 1.7]}}}, "fastest_reaction_by_r²SCAN+rVV10_at_250_C": {"equation": "OH* + BuSH → SBu* + H₂O", "sort": "condensation of its S–H with the face's O–H group", "lengths_at_its_top_Å": {"S–H, parting": 1.76, "Si–O, parting": 1.8, "H–O, forming": 1.11, "Si–S, forming": 2.4}, "reaction_energy_with_the_by_product_in_the_gas_eV": {"r²SCAN+rVV10": 0.29, "rev-vdW-DF2": 0.25, "optB88-vdW": 0.14, "HSE06-D3(BJ)": 0.13, "ωB97M-V": 0.24, "spread": "0.16 eV (55%)"}, "desorption_barrier_of_the_by_product_eV": {"r²SCAN+rVV10": 0.32, "rev-vdW-DF2": 0.26, "optB88-vdW": 0.31, "HSE06-D3(BJ)": 0.26, "ωB97M-V": 0.28, "spread": "0.06 eV (19%)"}, "vibrations": "calculated and estimated", "log10_prefactor_per_second_at_250_C": 11.5}, "other_reactions": [{"equation": "BuSH → SBu* + H*, by S–H scission, opening one of the face's Si–O bonds", "r²SCAN+rVV10": {"reaction_energy_eV": -0.4}, "notes_on_the_results": {"doubts": ["At 250 °C its product mostly falls back."]}}]}}, "inhibitor_layers": {"Cu(111)": {"form": "a layer of C₄H₉S from BuSH, held by S–Cu bonds (BuSH → C₄H₉S* + ½ H₂)", "molecules_in_the_cell": 9, "molecules_per_nm2": 6.1, "height_Å": 7.9, "bonds_to_the_face": {"S–Cu": {"for_each_molecule": 3.0, "mean_Å": 2.31}}, "share_of_the_face_hidden_from_above": 0.97, "widest_opening_from_above_Å": 0.4, "widest_opening_with_one_missing_Å": 2.2, "energy_of_adding_the_first_eV": {"r²SCAN+rVV10": -1.59, "rev-vdW-DF2": -1.2, "optB88-vdW": -1.23, "spread": "0.39 eV (25%)"}, "loss_by_heat": {"equation": "C₄H₉S* → C₄H₉* + S*", "doubts": ["Some of these results are doubtful; see the notes after them."], "reaction_energy_eV": {"r²SCAN+rVV10": 1.39, "rev-vdW-DF2": 1.29, "optB88-vdW": 1.25, "spread": "0.14 eV (10%)"}, "vibrations": "calculated and estimated", "log10_rate_of_crossing_its_top_per_molecule_per_second": {"r²SCAN+rVV10": [-5.1, -1.6, 0.7], "rev-vdW-DF2": [-3.7, -0.5, 1.7], "optB88-vdW": [-3.4, -0.3, 1.9], "spread": [1.7, 1.3, 1.2]}, "notes_on_the_results": {"doubts": ["By r²SCAN+rVV10 at 250 °C its product mostly falls back, so its rate of crossing is an upper limit on its decomposing by this path.", "In C₄H₉S* → C₄H₉* + S* nothing was followed to the gas. Its products lie where the path ended, which may be far above their lowest places. So the molecule may decompose nearly as fast as it crosses that top."]}}, "loss_by_H₂": {"equation": "C₄H₉S* + H₂ → BuSH + H*", "reaction_energy_with_the_by_product_in_the_gas_eV": {"r²SCAN+rVV10": 1.69, "rev-vdW-DF2": 1.47, "optB88-vdW": 1.7, "spread": "0.23 eV (14%)"}, "the_same_with_the_product_settled_to_a_lower_form_which_the_rates_do_not_use_eV": {"r²SCAN+rVV10": 1.4, "rev-vdW-DF2": 1.22, "optB88-vdW": 1.45, "spread": "0.23 eV (16%)"}, "vibrations": "calculated", "notes_on_the_results": {"doubts": ["This is of H₂'s binding. No bound state of the whole molecule was found."]}}}, "SiOCH": {"no_layer": "No layer was built, since by r²SCAN+rVV10 the whole molecule leaves within a second even at 100 °C, and no reaction that was found would leave a lasting product within an hour at 1 kPa and up to 400 °C."}}, "precursor_on_a_full_layer": {"Cu(111)": {"note": "These take the layer as given, though r²SCAN+rVV10 doesn't show it to stay at 350 °C.", "cell": "1.48 nm², with 234 atoms in the slab and its layer, 2×2 k-points and a cutoff of 510 eV", "not_searched": ["The clean face's reaction Ru(EtCp)(dmpd) → Ru(EtCp)* + dmpd* wasn't searched here."], "whole_molecule": {"shortest_distances_Å": {"its Ru to an inhibitor's H": 3.11}, "height_of_its_Ru_above_the_undisturbed_layer's_highest_heavy_atom_Å": 4.0, "bader_charge_of_the_bound_molecule_e": 0.01, "binding_energy_eV": {"r²SCAN+rVV10": -0.43, "rev-vdW-DF2": -0.4, "optB88-vdW": -0.6, "spread": "0.20 eV (47%)"}, "vibrations": "estimated", "desorption": {"log10_rate_constant_per_second": {"r²SCAN+rVV10": ["at once", "at once", "at once"], "rev-vdW-DF2": ["at once", "at once", "at once"], "optB88-vdW": ["at once", "at once", "at once"]}}}}}, "precursor_on_a_layer_with_one_molecule_missing": {"Cu(111)": {"note": "These take the layer as given, though r²SCAN+rVV10 doesn't show it to stay at 350 °C.", "cell": "1.48 nm², with 220 atoms in the slab and its layer, 2×2 k-points and a cutoff of 510 eV", "not_searched": ["The clean face's reaction Ru(EtCp)(dmpd) → Ru(EtCp)* + dmpd* wasn't searched here."], "whole_molecule": {"shortest_distances_Å": {"its H to an inhibitor's H": 2.28}, "height_of_its_Ru_above_the_undisturbed_layer's_highest_heavy_atom_Å": 2.4, "bader_charge_of_the_bound_molecule_e": 0.01, "binding_energy_eV": {"r²SCAN+rVV10": -0.64, "rev-vdW-DF2": -0.54, "optB88-vdW": -0.84, "spread": "0.30 eV (47%)"}, "vibrations": "estimated", "desorption": {"log10_rate_constant_per_second": {"r²SCAN+rVV10": [12.6, "at once", "at once"], "rev-vdW-DF2": ["at once", "at once", "at once"], "optB88-vdW": [10.2, 11.9, 13.0]}}}, "fastest_reaction_by_r²SCAN+rVV10_at_250_C": {"equation": "Ru(EtCp)(dmpd) → C₁₄H₁₉Ru* + H*, by C–H scission", "doubts": ["Some of these results are doubtful; see the notes after them."], "sort": "scission of one of its C–H bonds", "lengths_at_its_top_Å": {"C–H, parting": 1.99}, "reaction_energy_eV": {"r²SCAN+rVV10": 0.59, "rev-vdW-DF2": 0.85, "optB88-vdW": 0.52, "spread": "0.33 eV (56%)"}, "vibrations": "estimated", "log10_prefactor_per_second_at_250_C": 11.9, "notes_on_the_results": {"doubts": ["Its saddle wasn't followed down to the reactants and the products.", "Its product has a RuC₁₄H₁₉ with no bond to the face or the layer. Whether that would stay wasn't calculated."]}}}}, "comparison": {"about": "These are calculated steps on ideal slabs, and no forecast of whether or where a film grows, even where the methods agree. A rule that we built on such steps called 22 of 50 published cases of selective deposition rightly (44%), where always saying “no selectivity” gets 25. What follows comes from the same states as the rates above. The precursor's uptake is how often an empty site gains it for at least a second. Where the bound molecule stays that long, every collision is assumed to count, less any that a calculated saddle before that state turns back. Otherwise it's the collisions times the chance of its likeliest reaction that leaves its central atom there. It has a range where a product can fall back or carry that atom off, or where the whole molecule, if it ignored its neighbours, would fill most sites but leaves within a second, as the further step that uses that state up takes a second or no time. Where r²SCAN+rVV10 has a by-product leave within that second, its calculated exit is the further step, and gives no range. By our own criterion the inhibitor stays where a lone molecule takes the layer's form within 100 s at 100 Pa, and then can't return to the gas within a second. A form that loses an H to a metal, or an acidic one to a bare metallic nitride's N or a metal's adsorbed O (whose hop to the metal is assumed), stays instead unless it's over 0.2 eV uphill in free energy, with that H adsorbed or gone as H₂ at 0.1 Pa, and always where we lack the H's energy. The layer is then taken to be complete, unless heat removes one of its molecules, or takes one over the top of a scission on a metal (other than a β hydrogen's), within a second, which may only thin it, and the precursor then has no rate. Nor has it where a form that wouldn't last crosses such a top, or loses one of two fragments other than H, sooner than it returns to the gas. Otherwise, where no form stays the surface is taken to be clean, though a few molecules may still break there, and where only another form does, whose layer wasn't calculated, the precursor has no rate. A layer is full by our own cut-off on what a further molecule gains, and a missing molecule's site is as it was before the inhibitor came. Further bonds, cross-links and reactions of a molecule's leftover ligands are left out, and only a few sorts of loss were searched. A form that has given off a by-product is assumed not to return, though on a hydroxylated oxide it might, by taking a neighbouring OH's proton.", "the_inhibitor's_fate": {"Cu(111)": {"r²SCAN+rVV10": ["stays", "stays", "may decompose"], "rev-vdW-DF2": ["stays", "stays", "may decompose"], "optB88-vdW": ["stays", "stays", "thins or decomposes"]}, "SiOCH": {"r²SCAN+rVV10": ["reacts too slowly to stay", "reacts too slowly to stay", "reacts too slowly to stay"], "rev-vdW-DF2": ["reacts too slowly to stay", "reacts too slowly to stay", "reacts too slowly to stay"], "optB88-vdW": ["reacts too slowly to stay", "reacts too slowly to stay", "reacts too slowly to stay"], "HSE06-D3(BJ)": ["reacts too slowly to stay", "reacts too slowly to stay", "reacts too slowly to stay"], "ωB97M-V": ["reacts too slowly to stay", "reacts too slowly to stay", "reacts too slowly to stay"]}}, "log10_of_the_precursor's_uptake_on_Cu(111)_over_that_on_SiOCH": {"without the inhibitor": {"r²SCAN+rVV10": ["8.6 to 10.1", 7.9, 6.2], "rev-vdW-DF2": ["4.3 to 5.8", 3.9, 3.1], "optB88-vdW": ["1.7 to 3.2", 2.1, 1.4], "spread": [6.9, 5.8, 4.8]}}, "at_250_C": {"the inhibitor": "By r²SCAN+rVV10, on Cu(111) the inhibitor stays, and on SiOCH it reacts too slowly to stay. On Cu(111) heat breaks up a better-held molecule of the layer in very roughly 10^2 s (C₄H₉S* → C₄H₉* + S*, +1.4 eV), though its fragments lie so high, where its path ended, that they would nearly always rejoin. What that leaves can differ from the calculated gap.", "without the inhibitor": "By r²SCAN+rVV10, on Cu(111) the precursor is taken up by reacting (Ru(EtCp)(dmpd) → C₁₄H₁₉Ru* + H*, by C–H scission), at about 10^1 s⁻¹. On Cu(111) that holds only if the H that it loses doesn't return. On SiOCH the precursor is taken up by reacting (O–H* + Ru(EtCp)(dmpd) → O–Ru(EtCp)* + Hdmpd), at about 10^-7 s⁻¹. On SiOCH that reaction may have an easier way than the one that is given, so the rate may be too low. Its calculated uptake is at least tenfold faster on Cu(111) by all 3 methods."}}, "run_times": {"about": "Measured hours of all the calculations that this pair draws on, most of which other records share. A card is a GPU.", "programs": ["dft", "dft", "PET-MAD-S 1.6.0", "simple-dftd3 1.7"], "r²SCAN+rVV10": {"core_hours": 2726.89, "card_hours": 0.28}, "rev-vdW-DF2": {"core_hours": 240.76}, "optB88-vdW": {"core_hours": 279.68}, "HSE06-D3(BJ)": {"core_hours": 2.3, "card_hours": 0.09}, "ωB97M-V": {"core_hours": 9.46, "card_hours": 0.19}, "searches, and other runs": {"core_hours": 873.92, "card_hours": 0.27}}}